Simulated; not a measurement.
{"formula": "Al2GeO5", "space_group": "P-1", "property": "spin–orbit splittings at the band edges", "method": {"name": "r²SCAN with spin–orbit coupling", "program": "dft", "known_error": "In our tests on 11 semiconductors with no atom heavier than tellurium, r²SCAN's split-off energies were typically 5% under the measured ones (in Carrier and Wei, arXiv:cond-mat/0403409), while its gaps are usually too narrow, and its spin splittings have had only one test against measurement (Sakano et al., arXiv:1205.3005)."}, "notes": ["The bands, and so the gap, were made self-consistent with spin–orbit coupling, with no atom moved.", "The crystal has an inversion, which with time reversal keeps every level twofold, so no band's spins are split.", "Coordinates of k are in the reciprocal axes of the conventional cell.", "The remaining notes are on the crystal's structure and ground state.", "The gap in r²SCAN is typically 20 to 30% too narrow, by our tests."], "values": {"r²SCAN_gap_without_the_coupling_eV": 4.86, "r²SCAN_gap_with_the_coupling_eV": 4.86, "valence_top_at": "near k = (−0.27, 0.23, 0.21)", "conduction_bottom_at": "Γ", "valence_spin_splitting_meV": 0, "valence_spin_splitting_coefficient_α_eV_Å": 0, "conduction_spin_splitting_meV": 0, "conduction_spin_splitting_coefficient_α_eV_Å": 0}, "structure": {"cell": {"a": 5.641, "b": 7.262, "c": 8.03, "alpha": 73.91, "beta": 89.86, "gamma": 78.86}, "sites": [["Al", "2i", 0.0446, 0.3177, 0.2971], ["Al", "2i", 0.1409, 0.9025, 0.3898], ["Al", "2i", 0.3392, 0.1078, 0.0885], ["Al", "2i", 0.4484, 0.7083, 0.6974], ["Ge", "2i", 0.2059, 0.7015, 0.066], ["Ge", "2i", 0.309, 0.2944, 0.6679], ["O", "2i", 0.048, 0.2918, 0.0597], ["O", "2i", 0.0583, 0.2833, 0.5475], ["O", "2i", 0.1367, 0.8826, 0.631], ["O", "2i", 0.1639, 0.8989, 0.159], ["O", "2i", 0.2519, 0.5117, 0.7326], ["O", "2i", 0.258, 0.4882, 0.2438], ["O", "2i", 0.3215, 0.1185, 0.3183], ["O", "2i", 0.3732, 0.1029, 0.8625], ["O", "2i", 0.4425, 0.7256, 0.4607], ["O", "2i", 0.4465, 0.7171, 0.9284]], "relaxed_in": "r²SCAN", "starting_structure": "a guess, made by putting other elements into another crystal's structure, and relaxing or resizing it with learned potentials"}, "ground_state": {"method": "r²SCAN", "program": "dft", "energy_above_hull_meV_per_atom": 0, "magnetic_order": "none"}, "notes_on_the_results": {"notes": ["Without the coupling, neither edge is a threefold level that lies clear of the other bands, so no split-off energy is given."]}, "run_times": {"this_property": ["r²SCAN+SOC single point with band energies (32 atoms, 36 k-points, with a search for the band edges over many further k-points): 29 s on 16 vCPUs (AMD EPYC)."]}}